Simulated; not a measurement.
{"formula": "Ta2Ni3S8", "space_group": "Pbam", "property": "point defect", "of": {"defect": "interstitial H"}, "method": {"name": "HSE06 supercell at one k-point, with the atoms held where r²SCAN left them after a search in PBEsol, and corrected for its size", "program": "VASP 6.6.1, with our DFT code for the band gap and the permittivities, and pydefect 0.10.1 for the correction"}, "notes": ["Charges from +1 to −1 were calculated, in a supercell of 78 atoms whose images lie 10.0 Å apart. There, at one mean-value k-point, away from Γ, VASP relaxed twelve defect structures with PBEsol, and then, with r²SCAN, the best at each charge that the defect held. A relaxation stops, often at its first step in the second functional, once it is predicted to gain under 4 meV more in the first or 8 meV in the second, and that gain is counted. One that runs out of steps may have up to 50 meV left. The size correction (after Kumagai and Oba) uses a static permittivity of 12.1 to 17.7 by axis.", "VASP then ran HSE06 on three of the defect's structures and on the perfect cell, with the atoms held. Those are the states that were stable in r²SCAN or might become so, and the hybrid hasn't tested any other charge. The valence-band top is the perfect cell's highest level, moved by r²SCAN's step from its k-point to the true top, and the gap of 1.1 eV is HSE06's by our DFT code. These values leave out spin–orbit coupling, which hardly changes the ground state's gap.", "Only its likeliest places were calculated, so a lower one may have been missed. Only the nearest neighbours are listed, so longer bonds may be left out."], "values": {"host_band_gap_eV": 1.09, "stable_charges": [1, 0], "further_charges_may_be_stable": true, "transition_levels": [{"charges": "+1/0", "above_valence_band_eV": 0.78, "below_conduction_band_eV": 0.31}]}, "structure": {"cell": {"a": 10.36, "b": 14.264, "c": 3.327}, "sites": [["Ni", "2a", 0, 0, 0], ["Ni", "4g", 0.1484, 0.2681, 0], ["Ta", "4h", 0.1888, 0.8742, 0.5], ["S", "4g", 0.015, 0.8455, 0], ["S", "4g", 0.2122, -0.0002, 0], ["S", "4h", 0.0788, 0.3604, 0.5], ["S", "4h", 0.2321, 0.7086, 0.5]], "relaxed_in": "r²SCAN", "starting_structure": "a measured one from the Crystallography Open Database"}, "ground_state": {"method": "r²SCAN", "program": "our DFT code", "energy_above_hull_meV_per_atom": 0, "magnetic_order": "none"}, "notes_on_the_results": {"notes": ["As the Fermi level rises through the gap, the defect's charge goes from +1 to 0. (+1/0) lies 0.78 eV above the valence-band top and 0.31 eV below the conduction-band bottom. No negative state was found to be stable in the gap (but no starting structure put a second electron into the first one's distortion).", "Counting from the valence-band top, the study from r²SCAN's energies, in the same gap, has (+1/0) at 0.76 eV. That study's energy at a charge of 0 isn't plain r²SCAN's, whose self-interaction tends to spread a carrier. The trapped electron's energy is taken from its orbital, as calculated in the same structure without that carrier. Not all of that study's levels are settled.", "At a charge of +1, it has 1 S at 1.42 Å. At a charge of 0, with one unpaired electron and 75% of the atoms' spin on two Ni, it has 1 S at 1.37 Å.", "With self-interaction taken out, the study in r²SCAN traps an electron 0.32 eV from the conduction-band bottom, at a charge of 0. Methods can differ by half an eV or more on such a carrier, even on one structure.", "The remaining notes are on the crystal's structure and ground state.", "At its size, the gap in r²SCAN is typically 20 to 40% too narrow, by our tests, and can be under half the real one."], "on_the_method": {"known_error": "This sort of defect wasn't checked systematically, but donors' levels deeper than 0.1 eV were 0.3 eV from measured ones on average, and anion vacancies' 0.5 eV."}}, "run_times": {"this_property": ["Our DFT code, HSE06 single point with band energies (26 atoms, 32 k-points, bands at 6 k-points): 5.5 min on 32 vCPUs (AMD EPYC).", "Our DFT code, HSE06 single point (26 atoms, 32 k-points): 3.2 min on 32 vCPUs (AMD EPYC).", "Our DFT code, r²SCAN single point with band energies (26 atoms, 40 k-points, bands at 4 k-points): 34 s on 4 vCPUs (AMD EPYC).", "Our DFT code, r²SCAN DFPT Γ-point phonons, permittivity and Born charges with their ground state (26 atoms, 60 k-points, 144-point k-mesh for the density and further k-points of its own for the field's response): 17 s on one H100 GPU.", "pydefect, finite-size charge corrections, 19 runs: 2 to 6 s each on 4 vCPUs (AMD EPYC), summing to 59 s.", "Its runs, timed or not, include those on the perfect crystal, and the semilocal search for the defect's structures."]}}